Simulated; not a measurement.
{"formula": "CaAlF5", "space_group": "C2/c", "property": "lattice thermal conductivity", "of": {"temperature_K": 600}, "method": {"name": "the phonons' Boltzmann equation with three-phonon, four-phonon and isotope scattering, and wave-like tunnelling between branches, on forces from r²SCAN", "program": "The DFT code, phono3py 4.13 and FourPhonon 1.3, with our own scripts for the force constants", "known_error": "In our tests near 300 K, some in PBEsol, crystals that were too anharmonic for this method or had imaginary modes came out at 0.3 to 4 times the measured value."}, "notes": ["An element's sites are numbered in the order in which the structure lists them.", "Wavevectors q are in the reciprocal axes of the conventional cell.", "The remaining notes are on the crystal's structure and ground state.", "The gap of a halide in r²SCAN is typically 25 to 35% too narrow, by our tests."], "caution": "Some of these results are doubtful; see the notes after them.", "values": {"conductivity_W_per_m_K": null}, "structure": {"cell": {"a": 8.722, "b": 6.311, "c": 7.324, "beta": 114.95}, "sites": [["Ca", "4e", 0, 0.4553, 0.25], ["Al", "4a", 0, 0, 0], ["F", "4e", 0, 0.0598, 0.25], ["F", "8f", 0.0123, 0.2836, 0.9725], ["F", "8f", 0.2219, 0.0188, 0.6139]], "relaxed_in": "r²SCAN", "starting_structure": "a measured one from the Crystallography Open Database"}, "ground_state": {"method": "r²SCAN", "program": "dft", "energy_above_hull_meV_per_atom": 5, "magnetic_order": "none"}, "notes_on_the_results": {"notes": ["The conductivity isn't settled, since at 600 K the calculated widths of its phonons are on average 8.8% of their frequencies, and we trust this perturbation theory only up to 8%. Without four-phonon scattering, whose calculated rates are unsure once they are so high, the mean width would be 4.9%. The fitted force constants give no imaginary phonon.", "The solution itself came to 2.47 W/(m K), as a mean over directions. That and the figures below may be far off, and count as no values. In our tests, crystals that were too anharmonic mostly came out at 0.4 to 0.9 times their measured conductivities, but CuI at 4 times. The force constants were fitted to the forces in 100 randomly displaced supercells, with Born charges found by perturbation theory with r²SCAN.", "By direction, the solution came to 2.71 W/(m K) along a, 1.72 along b and 3.08 along c, and its principal values are 1.72, 2.60 and 3.08. The lowest lies along b.", "The heat capacity is 2.98 MJ/(m³ K). In displacements as large as classical thermal motion's, the cubic forces are 22% of the harmonic ones. The strongest bonds set that figure, which says little of a loosely held atom. Over all the modes, most of which carry little heat, the phonons' widths are on average 8.8% of their frequencies, and would be 4.9% without four-phonon scattering. Four-phonon collisions make 33% of the scattering of those that carry the heat.", "Half of the heat is carried by phonons below 99 cm⁻¹, and nine tenths below 424, in a spectrum that reaches 795. Half is carried by free paths of over 2.2 nm, in modes that hold 3.0% of the heat capacity. Half is carried by phonons that are faster than 3.4 km/s, and half by those that live longer than 0.70 ps. These medians follow whichever modes still carry the heat, so more scattering can raise them.", "By frequency, in steps of 100 cm⁻¹ from zero, the shares of the heat are 51, 23, 9, 6, 6 and 2%, with 4% above 600. By branch, counted from the lowest at each wavevector, the first 6 carry 23, 12, 6, 8, 6 and 8%, and the other 36 together 37%.", "These are the 8 modes with the largest shares of the heat on this mesh of 630 wavevectors, each with its number of equivalent wavevectors, its frequency, speed and lifetime, and their joint share: branch 1 at q = (0, 1/9, 1/7), ×4, 34 cm⁻¹, 7.4 km/s, 7.3 ps, 5.2%; branch 2 at q = (0, 0, 1/7), ×2, 31 cm⁻¹, 8.3 km/s, 5.6 ps, 3.0%; branch 4 at q = (0, 0, 1/7), ×2, 48 cm⁻¹, 6.9 km/s, 5.8 ps, 2.1%; branch 1 at q = (0, 2/9, 1/7), ×4, 41 cm⁻¹, 6.1 km/s, 4.1 ps, 1.6%; branch 1 at q = (1/5, 1/9, 0), ×4, 33 cm⁻¹, 3.9 km/s, 7.6 ps, 1.6%; branch 1 at q = (1/5, 1/9, −1/7), ×4, 37 cm⁻¹, 3.7 km/s, 7.8 ps, 1.5%; branch 1 at q = (1/5, 0, −2/7), ×2, 35 cm⁻¹, 6.2 km/s, 6.1 ps, 1.4%; branch 2 at q = (0, 1/9, 0), ×2, 27 cm⁻¹, 4.5 km/s, 11 ps, 1.3%. The modes nearest Γ also stand for the longer waves that the mesh misses, so their shares, and those of the lowest frequencies, depend on the mesh. The four-phonon rates are sampled at random, so the lifetime and share of a mode that is scattered mostly that way can be far off.", "It would be 61% higher without four-phonon scattering, the same with one isotope of each element, and 1% lower by relaxation times, which treat every collision as resisting the flow. Tunnelling between modes gives 31% of it, or 0.76 W/(m K), which is left out of the shares of the heat above. Our own correction for the longest sound waves, which phono3py's mesh samples poorly, gives 6% of the conductivity. In grains of 100 nm, whose walls scatter every phonon, it is 2.29 W/(m K), or 93% as much. Of the heat in those grains, tunnelling aside, half is carried below 109 cm⁻¹ and nine tenths below 432, and the lowest three branches carry 36%. With the bulk crystal's tunnelling, the conductivity within such a grain is 2.47 W/(m K) along a, 1.60 along b and 2.94 along c. Tunnelling isn't calculated again for the mean values without four-phonon scattering, with one isotope of each element and in grains, but is held at 0.76 W/(m K).", "By the fitted force constants, the lowest optical mode at Γ is 47 cm⁻¹, with 100% of its kinetic energy on F (52% on F3 and 48% on F2); and the lowest mode of the waves that double the cell, at q = (1/2, 1/2, 0), is 45 cm⁻¹, with 100% of its kinetic energy on F (58% on F3 and 23% on F1).", "At 600 K its phonons are strongly damped. Heat then also shifts their frequencies, which is left out, and can change the value by a third or more.", "A separate calculation of its harmonic spectrum, by frozen waves, found no imaginary mode at its own wavevectors."]}, "run_times": {"this_property": ["Drawing of randomly displaced supercells: 2 s on 4 vCPUs (Intel Xeon).", "r²SCAN single point, 44 runs: from 11 s (70 atoms, 2 k-points) to 22 s (70 atoms, 4 k-points) on 4 vCPUs (AMD EPYC), summing to 12 min.", "r²SCAN single point, 60 runs: from 7 s (56 atoms, 2×2×2 k-mesh) to 25 s (70 atoms, 2×2×2 k-mesh) on 16 vCPUs, summing to 11 min.", "r²SCAN DFPT permittivity and Born charges with their ground state (14 atoms, 60 k-points, further k-points of its own for the field's response): 8 s on 16 vCPUs (AMD EPYC).", "phono3py and FourPhonon, phonon Boltzmann transport with three-phonon scattering and randomly sampled four-phonon processes, after a fit of force constants to given forces (14 atoms, 630 three-phonon q-points): 7.2 min on 16 vCPUs (AMD EPYC).", "Together these used 5.8 vCPU-hours."]}}